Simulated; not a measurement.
{"material": "amorphous Si₅₇Al₃₆Ca₇ oxide", "family": "silicate glasses and oxynitrides", "design": {"base": "Si", "second": "Ca", "second_percent": 7, "third": "Al", "third_percent": 36, "fourth": null, "fourth_percent": 0, "nitrogen": 0}, "nominal_atomic_percent": {"Al": 13.09, "Ca": 2.55, "O": 63.64, "Si": 20.73}, "method": "One cell of this glass, which learned potentials quenched from the melt and DFT then relaxed. One cell's values scatter about the glass's. Springs kept the hot anions from pairing. So fast a quench leaves more disorder than a real glass has, and the composition may really crystallise or unmix. VASP then calculated the cells in r²SCAN+rVV10 at one k-point, without spin. A cell counts as relaxed if no force is over 0.15 eV/Å. A learned potential proposes how the ions follow a strain or a field, and directions in which it slides are pinned. That can leave one cell's modulus a fifth too high. The moduli are Voigt's averages, an upper bound. Neighbours are counted within 1.32 times the cation's usual distance to its three nearest anions, and their means are over the cations. The mean bond length averages each kind of bond's median. The formation energy is from the elements' crystals and molecules, whose runs had their own cutoff and k-meshes, with no correction. The electrons' responses are plain r²SCAN's. The spectrum is of independent electrons on a finer mesh, with the empty bands raised by HSE06's shift. Tauc's line is fitted where α is 30,000 to 200,000 per cm, and no gap is given where it ends well below the cells' lowest transitions. The index is at 633 nm, from ε∞ in a finite field, with that spectrum's dispersion.", "check_against_measurements": {"summary": "Against measurements on dense films and bulk glasses of oxides and oxynitrides, this method's mean error, and its root-mean-square error in a change, were: density 1% low and 5% (45 cases); Young's modulus 18% low and 21% (29 cases); index 1% high and 3% (34 cases); dielectric constant κ 3% low and 37% (76 cases); Tauc gap 13% low and 23% (31 cases, and 1 with no value). Over amorphous materials of all sorts, they were 1% high and 2% for 50 bond lengths, and 1% high and 13% for 53 coordination numbers. No formation energy or thermal conductivity was compared.", "properties": {"density": {"bar": "met", "least_change_taken_as_resolved": "12%"}, "Young's modulus": {"bar": "missed, with an error in a change of 21% (23% among films), against a bar of 11% and 64% for predicting no change", "least_change_taken_as_resolved": "26%"}, "refractive index": {"bar": "missed, with an error in a change of 4.1% among films, against a bar of 3.5% and 19% for predicting no change", "least_change_taken_as_resolved": "7%"}, "dielectric constant κ": {"bar": "missed, with an error in a change of 37% (45% among films), against a bar of 15% and 90% for predicting no change", "least_change_taken_as_resolved": "45%"}, "Tauc gap": {"bar": "missed, with an error in a change of 23%, against a bar of 9% and 39% for predicting no change", "least_change_taken_as_resolved": "26%"}, "mean bond length": {"bar": "missed, with an error in a change of 2.7% among films, against a bar of 2% and 22% for predicting no change", "least_change_taken_as_resolved": "4%"}, "mean coordination number": {"bar": "missed, with an error in a change of 13% (15% among films), against a bar of 10% and 69% for predicting no change", "least_change_taken_as_resolved": "17%"}}}, "atoms_in_the_cell": {"Al": 12, "Ca": 3, "O": 63, "Si": 21}, "density_g_per_cm3": 2.657, "youngs_modulus_gpa": 103.626, "mean_coordination": 4.222, "mean_bond_length_angstrom": 1.752, "formation_energy_ev_per_atom": -3.056, "static_dielectric_constant": 5.904, "refractive_index": 1.571, "tauc_gap_ev": 6.222, "bulk_modulus_gpa": 72.034, "shear_modulus_gpa": 41.114, "electronic_dielectric_constant": 2.438, "hse06_gap_between_levels_at_gamma_ev": 5.996, "failures": [], "structure_from_the_learned_potential": {"cubic_cell_side_angstrom": 10.856, "positions_angstrom": {"Al": [[10.611, 8.123, 5.937], [7.309, 10.408, 8.895], [9.886, 7.655, 0.535], [1.632, 5.115, 9.636], [6.222, 10.369, 5.934], [8.671, 7.603, 8.66], [3.076, 4.845, 2.791], [7.625, 6.691, 2.832], [4.771, 6.603, 1.549], [10.169, 1.46, 1.697], [6.904, 1.255, 1.15], [2.337, 1.493, 2.747]], "Ca": [[5.299, 7.687, 8.125], [4.686, 7.323, 4.728], [3.351, 4.962, 7.008]], "O": [[8.934, 7.84, 6.861], [2.656, 3.901, 8.869], [8.158, 7.211, 1.106], [1.677, 0.488, 3.972], [1.988, 8.573, 0.545], [5.877, 6.883, 2.857], [7.322, 6.534, 8.807], [10.722, 3.808, 6.615], [7.011, 1.255, 9.046], [4.72, 0.378, 6.156], [6.512, 0.633, 2.881], [1.609, 6.078, 8.161], [7.312, 0.73, 5.323], [0.293, 6.923, 1.479], [2.945, 8.258, 8.872], [7.075, 9.218, 1.888], [3.377, 7.236, 6.612], [7.336, 8.892, 9.958], [8.198, 2.517, 3.556], [8.575, 0.838, 0.832], [4.578, 9.658, 2.196], [6.478, 2.894, 1.32], [2.447, 6.088, 10.825], [3.73, 10.112, 10.403], [4.442, 2.981, 10.566], [3.963, 4.964, 4.419], [7.444, 3.878, 8.752], [5.136, 5.348, 8.253], [3.967, 1.691, 8.311], [3.076, 6.768, 2.307], [6.108, 2.538, 6.995], [8.557, 5.37, 6.088], [3.189, 2.965, 3.338], [1.44, 4.686, 2.294], [10.657, 9.536, 4.925], [5.482, 7.612, 0.313], [7.951, 5.017, 2.708], [5.921, 9.389, 4.456], [10.655, 1.273, 5.641], [6.178, 5.026, 10.659], [9.069, 10.453, 9.148], [6.381, 7.042, 6.142], [0.549, 4.152, 10.659], [8.304, 7.329, 4.309], [0.956, 8.457, 7.128], [3.776, 2.868, 5.989], [10.053, 4.283, 4.186], [0.065, 6.389, 5.563], [8.775, 2.185, 7.281], [10.686, 0.914, 10.754], [1.019, 2.201, 1.76], [9.954, 7.311, 9.706], [9.825, 9.388, 0.702], [9.822, 3.348, 1.772], [6.596, 9.665, 7.49], [1.297, 10.241, 9.36], [3.483, 0.977, 1.593], [0.356, 1.678, 8.189], [4.5, 4.783, 1.639], [10.099, 0.554, 3.128], [5.802, 0.231, 0.358], [5.715, 2.742, 4.246], [2.172, 1.715, 10.135]], "Si": [[10.344, 2.216, 6.896], [6.012, 9.854, 2.925], [10.106, 5.007, 5.651], [4.677, 1.781, 6.884], [2.424, 9.278, 10.016], [4.337, 10.699, 0.911], [4.253, 3.337, 4.506], [7.934, 6.881, 5.824], [3.338, 2.596, 9.479], [6.959, 1.696, 4.131], [5.433, 3.856, 0.618], [6.953, 8.25, 0.555], [2.123, 7.527, 7.625], [9.452, 10.635, 10.682], [0.925, 0.952, 9.498], [0.136, 0.18, 4.434], [7.37, 2.443, 8.027], [6.505, 5.158, 9.049], [0.586, 3.753, 1.34], [1.853, 7.042, 1.118], [8.941, 3.881, 3.111]]}}, "structure_relaxed_by_dft": {"cubic_cell_side_angstrom": 10.846, "positions_angstrom": {"Al": [[10.569, 8.128, 5.942], [7.31, 10.398, 8.885], [9.88, 7.641, 0.545], [1.608, 5.114, 9.619], [6.213, 10.34, 5.928], [8.656, 7.615, 8.673], [3.085, 4.838, 2.779], [7.622, 6.696, 2.839], [4.774, 6.605, 1.532], [10.16, 1.466, 1.696], [6.905, 1.251, 1.147], [2.338, 1.486, 2.735]], "Ca": [[5.275, 7.679, 8.124], [4.66, 7.32, 4.712], [3.336, 4.951, 7.005]], "O": [[8.912, 7.84, 6.871], [2.645, 3.9, 8.867], [8.158, 7.201, 1.11], [1.678, 0.465, 3.949], [1.979, 8.568, 0.539], [5.877, 6.892, 2.841], [7.311, 6.541, 8.793], [10.715, 3.81, 6.615], [7.016, 1.256, 9.046], [4.714, 0.37, 6.141], [6.515, 0.626, 2.873], [1.59, 6.073, 8.147], [7.308, 0.709, 5.323], [0.292, 6.92, 1.505], [2.93, 8.241, 8.856], [7.086, 9.214, 1.874], [3.359, 7.22, 6.595], [7.366, 8.877, 9.941], [8.192, 2.515, 3.562], [8.576, 0.836, 0.834], [4.587, 9.638, 2.177], [6.484, 2.888, 1.323], [2.431, 6.08, 10.81], [3.734, 10.093, 10.381], [4.45, 2.983, 10.556], [3.968, 4.956, 4.41], [7.447, 3.882, 8.738], [5.124, 5.338, 8.251], [3.962, 1.682, 8.31], [3.081, 6.759, 2.293], [6.104, 2.528, 6.991], [8.529, 5.366, 6.088], [3.188, 2.955, 3.329], [1.445, 4.684, 2.295], [10.638, 9.521, 4.911], [5.48, 7.614, 0.29], [7.94, 5.02, 2.72], [5.913, 9.371, 4.448], [10.663, 1.268, 5.643], [6.189, 5.03, 10.652], [9.069, 10.448, 9.135], [6.354, 7.047, 6.139], [0.531, 4.156, 10.649], [8.294, 7.336, 4.317], [0.933, 8.465, 7.126], [3.771, 2.861, 5.986], [10.043, 4.284, 4.193], [0.044, 6.398, 5.573], [8.771, 2.183, 7.264], [10.684, 0.913, 10.751], [1.02, 2.199, 1.755], [9.948, 7.289, 9.707], [9.827, 9.373, 0.697], [9.816, 3.349, 1.781], [6.579, 9.651, 7.493], [1.297, 10.237, 9.345], [3.485, 0.969, 1.584], [0.359, 1.691, 8.191], [4.506, 4.786, 1.635], [10.077, 0.566, 3.132], [5.811, 0.225, 0.344], [5.708, 2.724, 4.243], [2.175, 1.716, 10.143]], "Si": [[10.342, 2.218, 6.892], [6.02, 9.837, 2.917], [10.085, 5.008, 5.66], [4.671, 1.771, 6.88], [2.42, 9.268, 9.998], [4.344, 10.684, 0.897], [4.251, 3.327, 4.501], [7.911, 6.884, 5.831], [3.338, 2.597, 9.476], [6.957, 1.681, 4.132], [5.443, 3.858, 0.621], [6.957, 8.238, 0.547], [2.102, 7.522, 7.606], [9.45, 10.625, 10.673], [0.93, 0.958, 9.495], [0.134, 0.177, 4.428], [7.371, 2.444, 8.019], [6.505, 5.16, 9.039], [0.586, 3.753, 1.34], [1.85, 7.038, 1.122], [8.929, 3.879, 3.116]]}}, "run_times": ["melt and quench on the learned potential PET-MAD-S 1.6 (with VASP's single points, to correct its pressure), 4 runs (102 to 104 atoms): 3,661 to 6,396 s each on 4 vCPUs (AMD EPYC, Intel Xeon).", "r²SCAN+rVV10 relaxation in VASP, 6 runs (99 to 104 atoms): 305 to 658 s each on 16 vCPUs (AMD EPYC).", "r²SCAN response to a field in VASP, 4 runs (99 to 104 atoms): 764 to 1,210 s each on 16 vCPUs (AMD EPYC, Intel Xeon).", "r²SCAN+rVV10 force constants in VASP, 4 runs (99 to 104 atoms): 471 to 951 s each on 16 vCPUs (AMD EPYC, Intel Xeon).", "r²SCAN+rVV10 elastic constants in VASP, 6 runs (99 to 104 atoms): 678 to 1,556 s each on 16 vCPUs (AMD EPYC, Intel Xeon).", "HSE06 levels in VASP, 4 runs (99 to 104 atoms): 89 to 193 s each on 16 vCPUs (AMD EPYC, Intel Xeon).", "r²SCAN optical spectrum in VASP, 4 runs (99 to 104 atoms): 362 to 785 s each on 16 vCPUs (AMD EPYC, Intel Xeon).", "melt and quench on the learned potential PET-MAD-S 1.6, 2 runs (99 atoms): 6,619 to 6,917 s each on 4 vCPUs (AMD EPYC)."]}